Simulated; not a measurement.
{"formula": "Sr2Au3Ga4Bi", "space_group": "P-4m2", "property": "orbital make-up of the electronic states", "method": {"name": "r²SCAN, with Löwdin's projections of the states", "program": "our DFT code", "known_error": "In our tests on 61 crystals, our DFT code and VASP agreed within 0.05 eV on a centre and 1 point on a share nine times in ten, but another choice of orbitals often changes a share by 10 to 60% of itself, and typically moves a centre by 0.1 eV, or by 0.3 for an early metal's d and 0.7 for a metal's p."}, "notes": ["Our DFT code projects the states on free atoms' orbitals, made orthogonal by Löwdin's method, and our own script averages over energy, so counts and shares are approximate.", "A shell's centre is the mean energy of the middle 80% of its filled states, over all its element's atoms, and its marks are the means around their 10% and 90% points. Its count includes its share of the bonds, so a formally empty shell has one too.", "Energies are from the Fermi level, and states are counted down to −12 eV, or −17 for Ga 4s, Ga 4p, Bi 6s and Bi 6p. A shell may have gaps between its marks, so its centre is a mean and needn't be a level. Weight in a distant band can pull a mark far out, and the centre too.", "Densities of states are of both spins, and are converged to about 5%, except beside narrow peaks and in dips. Those at the Fermi level are averaged over about 0.1 eV, so beside a steep edge they take in its tail.", "The rest of the states lies in shells that aren't named, such as most elements' outer s, or in no orbital, as between the atoms. Most metals' empty p shells aren't projected on, so their neighbours' counts and shares take in part of that weight.", "The empty d shell of Sr is projected on for the shares, and not for the counts.", "The d shell of Sr is wide enough to take in part of the neighbours' states, so its weight at the Fermi level can be too high.", "These states are calculated without spin–orbit coupling, which would split Au 5d and Bi 6p."], "values": {"filled_shells": {"Au 5d": {"electrons_per_atom": 9.6, "centre_eV": -5.03, "lower_mark_eV": -6.1, "upper_mark_eV": -3.8}, "Ga 4s": {"electrons_per_atom": 1.4, "centre_eV": -6.17, "lower_mark_eV": -9.0, "upper_mark_eV": -1.6}, "Ga 4p": {"electrons_per_atom": 2.4, "centre_eV": -3.0, "lower_mark_eV": -7.3, "upper_mark_eV": -0.4}, "Bi 6s": {"electrons_per_atom": 1.7, "centre_eV": -11.22, "lower_mark_eV": -12.6, "upper_mark_eV": -4.0}, "Bi 6p": {"electrons_per_atom": 3.3, "centre_eV": -3.84, "lower_mark_eV": -7.7, "upper_mark_eV": -1.0}}, "states_at_the_fermi_level_per_eV_per_atom": 0.32, "mean_states_per_eV_per_atom_in_ranges_from_the_fermi_level": {"−1.5 to 0 eV": 0.4, "−0.3 to 0 eV": 0.39, "0 to 0.3 eV": 0.31, "0 to 1.5 eV": 0.31}, "shares_at_the_fermi_level_percent": {"Ga 4p": 46, "Sr 4d": 23, "Au 5d": 7, "Bi 6p": 7, "Ga 4s": 6, "Bi 6s": 1, "the rest": 10}, "states_at_the_fermi_level_per_eV_per_atom_of_its_element": {"Sr 4d": 0.36, "Au 5d": 0.08, "Ga 4s": 0.051, "Ga 4p": 0.37, "Bi 6s": 0.029, "Bi 6p": 0.23}}, "structure": {"cell": {"a": 4.546, "c": 11.048}, "sites": [["Sr", "2g", 0, 0.5, 0.2624], ["Au", "1a", 0, 0, 0], ["Au", "2g", 0, 0.5, 0.6191], ["Ga", "1c", 0.5, 0.5, 0.5], ["Ga", "1d", 0, 0, 0.5], ["Ga", "2g", 0, 0.5, 0.8474], ["Bi", "1b", 0.5, 0.5, 0]], "relaxed_in": "r²SCAN", "starting_structure": "a calculated one from the Alexandria database"}, "ground_state": {"method": "r²SCAN", "program": "our DFT code", "energy_above_hull_meV_per_atom": 47, "magnetic_order": "none"}, "notes_on_the_results": {"notes": ["Within 1.5 eV of the Fermi level the density of states, per eV and atom and averaged over about 0.1 eV, is highest (0.57) at the upper end of that range. Within 1.5 eV of the Fermi level it is lowest (0.18) at +1.10 eV."]}, "run_times": {"this_property": ["Our DFT code, r²SCAN single point with density of states, 2 runs (10 atoms, 256 k-points, 1,350-point k-mesh for the density of states): 44 to 46 s each on 16 vCPUs (AMD EPYC).", "Of these, the runs added for the analysis of the shells (methods run: r²SCAN) used 12 vCPU-minutes.", "Of these, the runs added for the analysis of the Fermi level (methods run: r²SCAN) used 12 vCPU-minutes.", "A calculation may also rest on runs that weren't added for it."]}}